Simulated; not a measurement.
{"formula": "ScNi2Sn", "space_group": "Fm-3m", "property": "electron–phonon coupling and superconductivity", "method": {"name": "Harmonic phonons and their coupling to the electrons by linear response in r²SCAN, without spin–orbit coupling, and then the isotropic Eliashberg equations, with an assumed μ* of 0.13, the conventional value (arXiv:cond-mat/9604124), which we take at the phonons' root mean square energy", "program": "dft", "known_error": "In our tests on 39 superconductors it gave 0.3 to 5.5 times the measured transition temperature, and typically 1.3 times, on 20 its λ was typically 1.5 times the value inferred from experiment, and a few metals that hardly superconduct, or don't, got transitions of up to 12 K."}, "notes": ["The mesh of phonons stands for a supercell 13 Å wide. The electrons' smearing of 0.4 eV, with which the phonons were calculated, can hide a weak charge-density wave. For the sums over the Fermi surface, the phonons and their coupling were interpolated onto a much denser mesh.", "In our test, V and two compounds of Ni got three to five times their measured transitions, and other crystals that are rich in V, Cr or Ni may too.", "Our own script gets the gap at 0 K, which is Δ and not 2Δ, from the isotropic transition by Mitrović's fit, the coherence length from that gap, and the penetration depth from λ and the plasma energy, as means over directions for a crystal without defects."], "caution": "Some of these results are doubtful; see the notes after them.", "structure": {"cell": {"a": 6.21}, "sites": [["Sc", "4a", 0, 0, 0], ["Ni", "8c", 0.25, 0.25, 0.25], ["Sn", "4b", 0.5, 0.5, 0.5]], "relaxed_in": "r²SCAN", "starting_structure": "a measured one from the Crystallography Open Database"}, "values": {"electron_phonon_coupling_lambda": 0.49, "lambda_by_the_element_that_moves": {"Sc": 0.04, "Ni": 0.35, "Sn": 0.11}, "three_lowest_branches_share_of_lambda_percent": 56, "most_strongly_coupled_share_of_the_zone_that_gives_half_of_lambda_percent": 37, "superconducting_temperature_K": 0.85, "superconducting_temperature_at_other_mu_star_K": {"0.10": 1.5, "0.16": 0.43}, "superconducting_temperature_anisotropic_K": 1.0, "superconducting_temperature_by_mcmillans_formula_K": 0.94, "superconducting_temperature_by_allen_and_dynes_formula_K": 0.96, "superconducting_gap_meV": 0.13, "gap_spread_percent": 69, "london_penetration_depth_nm": 61, "coherence_length_nm": 440, "sommerfeld_coefficient_with_phonon_enhancement_mJ_per_K2_per_mol_of_formula_units": 7.6, "states_of_both_spins_at_fermi_level_per_eV_per_atom": 0.54, "plasma_energy_eV": 3.9, "root_mean_square_fermi_speed_1e6_m_per_s": 0.41, "coupling_weighted_logarithmic_mean_phonon_energy_meV": 12, "coupling_weighted_root_mean_square_phonon_energy_meV": 14, "lambda_times_mean_square_phonon_energy_meV2": 91, "phonon_energy_below_which_half_of_lambda_lies_meV": 11, "highest_phonon_energy_meV": 32}, "ground_state": {"method": "r²SCAN", "program": "dft", "energy_above_hull_meV_per_atom": 5, "magnetic_order": "none"}, "notes_on_the_results": {"notes": ["The density of states is averaged over much less than 0.1 eV, and a mean over that range differs from it.", "The anisotropic transition temperature is from equations that let the gap vary over the Fermi surface, and follow the density of states away from the Fermi level. At a quarter of that temperature, the middle 90% of the states at the Fermi level have gaps of 0.07 to 0.17 meV, a spread of 69% of their mean.", "With an eighth of the points on the mesh for the Fermi surface, λ comes out within 1%, and the transition within 0.1 K. The full mesh's density of states is within 3% of the converged one. The phonons' own mesh wasn't refined. The phonons were calculated directly at none of the wavevectors that would double the primitive cell, so an instability there could be missed."]}, "run_times": {"this_property": ["r²SCAN single point (4 atoms, 6×6×6 k-mesh): 6 s on 4 vCPUs (AMD EPYC).", "r²SCAN relaxation, 2 runs (4 atoms, 2 steps): 4 s (9×9×9 k-mesh) and 10 s (15×15×15 k-mesh) on 4 vCPUs (AMD EPYC).", "r²SCAN DFPT electron–phonon coupling with its ground state, Boltzmann resistivity and Eliashberg equations (4 atoms, 9×9×9 k-mesh, 3×3×3 q-mesh, 22×22×22 fine k- and q-mesh): 15 min on 16 vCPUs (AMD EPYC).", "Together these used 3.9 vCPU-hours."]}}